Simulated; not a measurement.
{"formula": "CaZnAsF", "space_group": "P4/nmm", "property": "Seebeck coefficient against doping and temperature", "of": {"carriers": "holes"}, "method": {"name": "Boltzmann equation at a constant relaxation time, on HSE06's bands with spin–orbit coupling, as our own script fitted them to its levels and r²SCAN's", "program": "The DFT code and BoltzTraP2 26.3.1", "known_error": "In our only tests with gaps over 1 eV in r²SCAN, on three oxides and TiCoSb, whose gaps reach 2.2 eV, it fell short of all 14 measured coefficients, typically by a third. Our checks add no k-points between the lines that a note describes, so a value can occasionally be off by several times what they show, above all where many bands cross near an edge, as in a supercell."}, "notes": ["Each mass is that of one parabolic band with as many holes and the same conductivity or Seebeck coefficient.", "While one sign of carrier conducts, the coefficient depends on how the relaxation time changes with energy, and not on its length. The second set of values has scattering in proportion to the density of states, which in doped crystals missed measurements by more, nearly always falling short, and sometimes had the wrong sign.", "The highest power factor is sought among the dopings of 10¹⁷ to 10²¹ per cm³ that give the coefficient the carriers' own sign, and leave the Fermi level within 0.5 eV of the gap.", "Doping only moves the Fermi level in the static crystal's bands, which is crude at 10²¹ per cm³. Phonon drag and polarons are left out, and whether the crystal can be so doped or so heated isn't calculated.", "The remaining notes are on the crystal's structure and ground state.", "The gap in r²SCAN is typically 20 to 30% too narrow, by our tests."], "caution": "Some of these results are doubtful; see the notes after them.", "values": {"net_doping_per_cm3": [1e+18, 1e+19, 1e+20, 1e+21], "seebeck_coefficient_microvolt_per_K": {"300 K": [566, 372, 211, 64], "600 K": [686, 488, 294, 108], "900 K": [728, 530, 332, 137]}, "seebeck_coefficient_with_scattering_by_density_of_states_microvolt_per_K": {"300 K": [463, 268, 108, 65], "600 K": [611, 414, 234, 108], "900 K": [690, 493, 302, 137]}, "seebeck_coefficient_by_axis_microvolt_per_K": {"a": {"300 K": [566, 372, 211, 64], "600 K": [686, 488, 294, 108], "900 K": [728, 530, 332, 137]}, "c": {"300 K": [null, null, null, null], "600 K": [null, null, null, null], "900 K": [null, null, null, null]}}, "conductivity_over_relaxation_time_1e18_per_ohm_m_s": {"300 K": [0.055, 0.54, 5.2, 54], "600 K": [0.053, 0.53, 5.3, 53], "900 K": [0.053, 0.53, 5.3, 52]}, "conductivity_over_relaxation_time_by_axis_1e18_per_ohm_m_s": {"a": {"300 K": [0.082, 0.81, 7.8, 80], "600 K": [0.08, 0.79, 7.9, 79], "900 K": [0.079, 0.79, 7.9, 79]}, "c": {"300 K": [null, null, null, null], "600 K": [null, null, null, null], "900 K": [null, null, null, null]}}, "undoped_seebeck_coefficient_microvolt_per_K": {"900 K": -221}, "undoped_seebeck_coefficient_with_scattering_by_density_of_states_microvolt_per_K": {"900 K": -827}, "undoped_seebeck_coefficient_by_axis_microvolt_per_K": {"a": {"900 K": -198}, "c": {"900 K": -1138}}, "undoped_conductivity_over_relaxation_time_1e18_per_ohm_m_s": {"900 K": 0.00013}, "undoped_conductivity_over_relaxation_time_by_axis_1e18_per_ohm_m_s": {"a": {"900 K": 0.00019}, "c": {"900 K": 9.6e-06}}, "undoped_carriers_of_each_sign_per_cm3": {"900 K": 960000000000000.0}, "fermi_level_below_the_valence_band_top_eV": {"300 K": [-0.09, -0.03, 0.04, 0.17], "600 K": [-0.26, -0.14, -0.02, 0.17], "900 K": [-0.45, -0.27, -0.08, 0.15]}, "conductivity_mass_in_electron_masses": {"300 K": [0.52, 0.52, 0.54, 0.53], "600 K": [0.53, 0.53, 0.53, 0.53], "900 K": [0.53, 0.53, 0.53, 0.54]}, "seebeck_mass_in_electron_masses": {"300 K": [1.8, 1.8, 2.3, 2.2], "600 K": [2.2, 2.2, 2.3, 2.0], "900 K": [2.0, 2.0, 2.0, 1.8]}, "highest_power_factor_over_relaxation_time_1e10_W_per_m_K2_s": {"300 K": 35, "600 K": 71, "900 K": 100}, "doping_at_that_power_factor_per_cm3": {"300 K": 4e+20, "600 K": 5e+20, "900 K": 7e+20}, "seebeck_coefficient_at_that_power_factor_microvolt_per_K": {"300 K": 131, "600 K": 161, "900 K": 169}, "gap_of_these_bands_eV": 1.84}, "structure": {"origin_choice": 2, "cell": {"a": 3.972, "c": 8.783}, "sites": [["Ca", "2c", 0.25, 0.25, 0.3562], ["Zn", "2a", 0.75, 0.25, 0], ["As", "2c", 0.25, 0.25, 0.8196], ["F", "2b", 0.75, 0.25, 0.5]], "relaxed_in": "r²SCAN", "starting_structure": "a calculated one from the Alexandria database"}, "ground_state": {"method": "r²SCAN", "program": "dft", "energy_above_hull_meV_per_atom": 29, "magnetic_order": "none"}, "notes_on_the_results": {"notes": ["The bands are r²SCAN's, corrected by a fit to HSE06's own levels at 46 k-points. Near the edges the fit misses a point that is left out of it by about 5 meV, on average.", "The bands have a gap of 1.84 eV, against a gap of 1.41 eV in r²SCAN with spin–orbit coupling.", "Within 0.3 eV of their top, the valence bands have maxima at Γ (one valley) and at Γ (one valley, 0.18 eV lower).", "The sums count the calculated bands' states within 1.2 eV of the band edges, with BoltzTraP2's limit on the Fermi function's argument (fd._FD_XMAX) set to 60. For the second set, our script finds the mean squared velocity at each energy in bins of 0.005 meV, on up to eight randomly shifted k-meshes.", "BoltzTraP2 interpolated the bands from 642 k-points that symmetry leaves distinct, and misses further points near the edges by about 1 meV. The crystal's lattice planes lie up to 8.8 Å apart, so each k-point near a band edge was put on a line of 12 across the zone, at right angles to those planes. As a check, the sums were repeated with lines of half as many, and with a Fourier series that is smoother from one line to the next, each time with other random shifts. That changes the given tables of Seebeck coefficients and conductivities by 4% or less, with a coefficient's size taken as at least 86 μV/K and at most 500. Any that it changes by over 5%, or doesn't give, is null, as is an axis's coefficient wherever its conductivity is. So is any mass or power factor that rests on one, or itself changes by over 10%, or whose best doping isn't settled. The values along an axis are null wherever it conducts under 2% as well as the best, since the fit's errors of a few meV can exceed the bands' own dispersion along it.", "The undoped values hang on the gap, and the coefficient above all on the assumption that electrons and holes have the same relaxation time. At 900 K they hold only for a perfect crystal, since a real one's defects can outnumber so few carriers. At 300 and 600 K so few carriers cross the gap that they aren't given.", "The values without an axis are for grains of all orientations side by side. It can conduct under 5% as well along c as it does at best, so the coefficient there is of little use."]}, "run_times": {"this_property": ["r²SCAN+SOC single point with band energies, 6 runs (8 atoms, 64 k-points): from 9 s (bands at 26 k-points) to 19 s (bands at 122 k-points) on 16 vCPUs, summing to 76 s.", "r²SCAN+SOC single point with band energies, 3 runs (8 atoms, 64 k-points): from 12 s (bands at 3 k-points) to 25 s (bands at 10 k-points) on 4 vCPUs (Intel Xeon), summing to 50 s.", "Gaussian-process model of a hybrid's correction to the bands, 3 runs: 1 s each on 4 vCPUs (AMD EPYC), summing to 3 s.", "HSE06+SOC single point with band energies, 2 runs (8 atoms, 36 k-points, light settings): 32 s (bands at 16 k-points) and 58 s (bands at 20 k-points) on 16 vCPUs.", "r²SCAN+SOC single point with band energies, 2 runs (8 atoms, 64 k-points): 37 s (bands at 111 k-points) and 44 s (bands at 112 k-points) on 16 vCPUs (Intel Xeon).", "BoltzTraP2, band interpolation and Boltzmann transport, 3 runs (8 atoms, 7 bands): from 31 s to 55 s (both of those: 642 irreducible k-points) on 4 vCPUs (Intel Xeon), summing to 2.3 min.", "BoltzTraP2, band interpolation and search for valleys (8 atoms, 7 bands, 425 irreducible k-points): 26 s on 4 vCPUs (Intel Xeon).", "Together these used 80 vCPU-minutes."]}}